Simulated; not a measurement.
{"formula": "Bi3GaTe6", "space_group": "Cmc2_1", "property": "electric field gradients and quadrupole couplings", "method": {"name": "r²SCAN+rVV10", "program": "dft", "known_error": "In our tests on 74 crystals, 83 quadrupole couplings of various elements lay typically 10% from the measured ones, and within 25% four times in five, though small ones can be far off."}, "notes": ["The gradients are for atoms at rest. Vzz is the tensor's principal value of largest size. A coupling is the size of eQVzz/h, for the isotope's tabulated quadrupole moment Q (Stone, IAEA, INDC(NDS)-0833, 2021, and for Bi arXiv:2503.19488). A site's number counts its element's sites in the structure's order. The gradients are calculated with harder PAW data than usual, which can change the gradients at elements other than Bi by about a tenth.", "Spin–orbit coupling is left out, which can move the gradients at and beside Bi and Te. In our tests it moved some heavy elements' by next to nothing, and Bi's in Bi₂Se₃ by over half.", "The remaining notes are on the crystal's structure and ground state.", "The ground state's band edges weren't searched for again with spin–orbit coupling, so its gap with that may be too wide. The ground state's two gaps alone don't show whether spin–orbit coupling has inverted the bands.", "Without spin–orbit coupling, the gap in r²SCAN+rVV10 of a compound of Pb, Bi or Po can be far wider than the real one, as it is in PbTe and Bi₂Te₃.", "With spin–orbit coupling a gap in r²SCAN+rVV10 is usually too narrow, unless the bands are inverted, so it needn't be nearer the real one than the gap without."], "caution": "Some of these results are doubtful; see the notes after them.", "structure": {"cell": {"a": 12.314, "b": 15.236, "c": 7.264}, "sites": [["Bi", "4a", 0, 0.0866, 0], ["Bi", "8b", 0.1815, 0.3962, 0.1365], ["Ga", "4a", 0, 0.3033, 0.6771], ["Te", "4a", 0, 0.2762, 0.3264], ["Te", "4a", 0, 0.4586, 0.8352], ["Te", "8b", 0.1675, 0.0411, 0.3157], ["Te", "8b", 0.1652, 0.2297, 0.8521]], "relaxed_in": "r²SCAN+rVV10", "starting_structure": "a guess, made by putting other elements into a known structure and scaling its cell"}, "values": {"sites": {"Bi1": {"Vzz_1e21_V_per_m2": -1.64, "asymmetry": 0.56, "Vzz_axis": "at 42° to its shortest bond (to Te)", "isotope": "209Bi", "quadrupole_coupling_size_MHz": 16.8, "highest_NQR_line_MHz": 2.72}, "Bi2": {"Vzz_1e21_V_per_m2": 10.9, "asymmetry": 0.63, "Vzz_axis": "at 40° to its shortest bond (to Te)", "isotope": "209Bi", "quadrupole_coupling_size_MHz": 111, "highest_NQR_line_MHz": 17.9}, "Ga": {"Vzz_1e21_V_per_m2": -3.38, "asymmetry": 0.2, "isotope": "69Ga", "quadrupole_coupling_size_MHz": 14.0, "highest_NQR_line_MHz": 7.03}, "Te1": {"Vzz_1e21_V_per_m2": 24.9, "asymmetry": 0.15}, "Te2": {"Vzz_1e21_V_per_m2": 11.0, "asymmetry": 0.54}, "Te3": {"Vzz_1e21_V_per_m2": 10.4, "asymmetry": 0.57}, "Te4": {"Vzz_1e21_V_per_m2": 13.7, "asymmetry": 0.95}}}, "ground_state": {"method": "r²SCAN+rVV10", "program": "dft", "energy_above_hull_meV_per_atom": 108, "magnetic_order": "none"}, "notes_on_the_results": {"notes": ["By Löwdin's projections, Bi1's p orbital along the axis of Vzz holds 0.86 electrons, and the two across it 0.85 each on average; Bi2's p orbital along the axis of Vzz holds 0.83 electrons, and the two across it 0.86 each on average. These counts move charge from anions to cations, so they compare only between sites with like neighbours, and to about 0.03 electron. In our tests an imbalance of under 0.2 electron followed the gradient poorly.", "Where the asymmetry is near 1, Vzz's sign and axis say little.", "The remaining notes are on the crystal's structure and ground state.", "The crystal's relaxation moved far from the starting structure."]}, "run_times": {"this_property": ["r²SCAN+rVV10 single point with electric field gradients (20 atoms, 54 k-points, 800 eV cutoff): 93 s on 16 vCPUs (AMD EPYC).", "r²SCAN+rVV10 single point (20 atoms, 54 k-points): 43 s on 16 vCPUs (AMD EPYC).", "Together these used 36 vCPU-minutes."]}}